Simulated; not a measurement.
{"formula": "B2AsP", "space_group": "I-42d", "property": "refractive index and optical absorption", "method": {"name": "r²SCAN by independent particles, moved to HSE06's gap, without excitons, local fields, phonons or spin–orbit coupling", "program": "dft", "known_error": "In our tests on 54 crystals with direct gaps over 1.2 eV, it missed the refractive index measured below the gap by 3% on average, while Abbe numbers were about a quarter too high, and absorption near the edge was often only half the measured."}, "notes": ["The onsets share the error of HSE06's gap. In our tests on 150 semiconductors to which it gave 1 to 4 eV, HSE06 missed the measured gap by 0.3 eV on average, and was up to about 1 eV too narrow in ionic ones.", "Coordinates of k are in the reciprocal axes of the conventional cell.", "The remaining notes are on the crystal's structure and ground state.", "The gap in r²SCAN is typically 20 to 30% too narrow, by our tests."], "values": {"refractive_index_at_long_wavelengths": 2.93, "electronic_permittivity": 8.56, "refractive_index_at_589_nm": 3.08, "refractive_index_at_589_nm_by_polarisation": {"across c": 3.08, "along c": 3.07}, "birefringence_at_long_wavelengths": 0.009, "birefringence_at_589_nm": 0.009, "abbe_number": null, "onset_of_direct_absorption_at_1_per_μm_eV": 3.85, "onset_above_band_gap_eV": 1.98, "onset_of_direct_absorption_at_10_per_μm_eV": 4.11, "direct_absorption_at_589_nm_per_μm": 0, "efficiency_of_an_ideal_solar_cell_0.5_μm_thick_by_direct_absorption_percent": 0.4}, "structure": {"cell": {"a": 4.66, "c": 9.305}, "sites": [["B", "8d", 0.2684, 0.25, 0.125], ["As", "4a", 0, 0, 0], ["P", "4b", 0, 0, 0.5]], "relaxed_in": "r²SCAN", "starting_structure": "a calculated one from the Alexandria database"}, "ground_state": {"method": "r²SCAN", "program": "dft", "energy_above_hull_meV_per_atom": 17, "magnetic_order": "none"}, "notes_on_the_results": {"notes": ["Every transition is moved up by 0.50 eV, which makes the least direct gap 2.05 eV, as in HSE06. The band gap in HSE06 is 1.86 eV, and without phonons nothing is absorbed between the two.", "The transition across r²SCAN's least direct gap, at a point near k = (0.02, 0, 0.1), is forbidden or nearly so: its Kane energy 2|p|²/m is under 0.01 eV. The first transition at that point whose mean Kane energy is 1 eV or more lies 2.03 eV higher.", "Direct absorption that is under 1 per μm, but can still matter in a thick piece, begins at the least direct gap of 2.05 eV.", "Some polarisation reaches 1 per μm at 3.62 eV, and at 3.95 eV all of them do, a spread of 0.33 eV. By axis, it is first reached at 3.95 eV across c and 3.62 eV along c.", "Up to 9 eV, the mean ε₂, smoothed, has a peak of 33 at 6.5 eV.", "The mean index rises by 0.1161 from 656 to 486 nm, for an Abbe number of 17.9, which doesn't count, since the crystal absorbs at or near those wavelengths.", "Sunlight (AM1.5G) offers 17.9 mA/cm² above the band gap of 1.86 eV, of which a film 500 nm thick on a mirror, with no reflection at its front, absorbs 0.3. With only the radiative loss of a perfect absorber with that gap, a film's efficiency would be 0.4%."]}, "run_times": {"this_property": ["HSE06 single point with band energies (8 atoms, 147 k-points, bands at 4 k-points): 38 s on 16 vCPUs (Intel Xeon).", "r²SCAN single point with independent-particle optics, 2 runs (8 atoms, 144 k-points): 6 s (1 k-point for the optics, 12 empty bands) and 64 s (24 empty bands) on 4 vCPUs (AMD EPYC).", "Together these used 15 vCPU-minutes."]}}